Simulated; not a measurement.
{"formula": "KPuO3", "space_group": "Pm-3m", "property": "altermagnetism and spin splitting", "method": {"name": "r²SCAN+U (U = 1 eV on Pu)", "program": "dft", "known_error": "Its classing of a given order agreed with a second analysis for all 137 antiferromagnets in our tests, so it is as sure as the calculated order and structure."}, "notes": ["In the calculated order, spins are opposed in all of the Pu–Pu pairs at 4.26 Å and in none at 6.03 Å. The real crystal's pattern can be another.", "The values leave out spin–orbit coupling.", "The remaining notes are on the crystal's structure and ground state.", "The moments on plutonium are the spins alone, without the orbital moment, which opposes the spin and is usually as large or larger. The real moments on plutonium, and their order, may be quite different, or they may vanish.", "With spin–orbit coupling a gap in r²SCAN+U is usually too narrow, so it needn't be nearer the real one than the gap without.", "r²SCAN+U can choose the wrong magnetic order, or give one to a crystal that really has none."], "structure": {"cell": {"a": 4.264}, "sites": [["K", "1a", 0, 0, 0], ["Pu", "1b", 0.5, 0.5, 0.5], ["O", "3c", 0, 0.5, 0.5]], "relaxed_in": "r²SCAN+U (U = 1 eV on Pu)", "starting_structure": "a calculated one from the Materials Project"}, "values": {"is_altermagnet": false, "largest_spin_moment_within_a_sphere_μB": 2.78}, "ground_state": {"method": "r²SCAN+U", "program": "dft", "energy_above_hull_meV_per_atom": 31, "magnetic_order": "antiferromagnetic"}, "notes_on_the_results": {"notes": ["It isn't an altermagnet, since a translation takes one spin's atoms to the other's, which makes the two spins' bands the same at every k-point. None of the orders that were searched is one."]}}